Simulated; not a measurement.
{"formula": "Sr2Al(CO3)F5", "space_group": "P2_1/c", "property": "electric field gradients and quadrupole couplings", "method": {"name": "r²SCAN", "program": "dft", "known_error": "In our tests on 74 crystals, 83 quadrupole couplings of various elements lay typically 10% from the measured ones, and within 25% four times in five, though small ones can be far off."}, "notes": ["The gradients are for atoms at rest. Vzz is the tensor's principal value of largest size. A coupling is the size of eQVzz/h, for the isotope's tabulated quadrupole moment Q (Stone, IAEA, INDC(NDS)-0833, 2021). A site's number counts its element's sites in the structure's order.", "The remaining notes are on the crystal's structure and ground state.", "The gap in r²SCAN is typically 20 to 30% too narrow, by our tests."], "caution": "Some of these results are doubtful; see the notes after them.", "values": {"sites": {"Sr1": {"Vzz_1e21_V_per_m2": 3.43, "asymmetry": 0.86, "isotope": "87Sr", "quadrupole_coupling_size_MHz": 25.3, "highest_NQR_line_MHz": 3.95}, "Sr2": {"Vzz_1e21_V_per_m2": -2.35, "asymmetry": 0.4, "isotope": "87Sr", "quadrupole_coupling_size_MHz": 17.3, "highest_NQR_line_MHz": 2.85}, "Al": {"Vzz_1e21_V_per_m2": -0.17, "asymmetry": 0.98, "isotope": "27Al", "quadrupole_coupling_size_MHz": 0.602, "highest_NQR_line_MHz": 0.16}, "C": {"Vzz_1e21_V_per_m2": 3.05, "asymmetry": 0.1}, "O1": {"Vzz_1e21_V_per_m2": 12.3, "asymmetry": 0.94, "isotope": "17O", "quadrupole_coupling_size_MHz": 7.6, "highest_NQR_line_MHz": 2.03}, "O2": {"Vzz_1e21_V_per_m2": 12.8, "asymmetry": 0.63, "isotope": "17O", "quadrupole_coupling_size_MHz": 7.91, "highest_NQR_line_MHz": 2.22}, "O3": {"Vzz_1e21_V_per_m2": 12.2, "asymmetry": 0.98, "isotope": "17O", "quadrupole_coupling_size_MHz": 7.57, "highest_NQR_line_MHz": 2.01}, "F1": {"Vzz_1e21_V_per_m2": 4.12, "asymmetry": 0.05}, "F2": {"Vzz_1e21_V_per_m2": 5.88, "asymmetry": 0.42}, "F3": {"Vzz_1e21_V_per_m2": 5.65, "asymmetry": 0.48}, "F4": {"Vzz_1e21_V_per_m2": 5.06, "asymmetry": 0.32}, "F5": {"Vzz_1e21_V_per_m2": 5.8, "asymmetry": 0.31}}}, "structure": {"cell": {"a": 5.466, "b": 8.672, "c": 13.449, "beta": 105.09}, "sites": [["Sr", "4e", 0.1936, 0.1099, 0.4023], ["Sr", "4e", 0.1949, 0.6394, 0.4112], ["Al", "4e", 0.3016, 0.6286, 0.6685], ["C", "4e", 0.3254, 0.1254, 0.6403], ["O", "4e", 0.0905, 0.1214, 0.589], ["O", "4e", 0.3808, 0.1298, 0.7391], ["O", "4e", 0.4971, 0.1247, 0.5906], ["F", "4e", 0.0115, 0.1285, 0.9304], ["F", "4e", 0.1706, 0.7251, 0.2336], ["F", "4e", 0.1762, 0.0277, 0.2266], ["F", "4e", 0.3884, 0.722, 0.0893], ["F", "4e", 0.4086, 0.0073, 0.0869]], "relaxed_in": "r²SCAN", "starting_structure": "a measured one from the Crystallography Open Database"}, "ground_state": {"method": "r²SCAN", "program": "dft", "energy_above_hull_meV_per_atom": 0, "magnetic_order": "none"}, "notes_on_the_results": {"notes": ["By Löwdin's projections, Al's p orbital along the axis of Vzz holds 0.37 electrons, and the two across it 0.38 each on average. These counts move charge from anions to cations, so they compare only between sites with like neighbours, and to about 0.03 electron. In our tests an imbalance of under 0.2 electron followed the gradient poorly.", "Where the asymmetry is near 1, Vzz's sign and axis say little."]}, "run_times": {"this_property": ["r²SCAN single point with electric field gradients (48 atoms, 72 k-points): 15 s on 16 vCPUs (AMD EPYC).", "r²SCAN single point (48 atoms, 72 k-points): 39 s on 16 vCPUs (AMD EPYC).", "Together these used 14 vCPU-minutes."]}}